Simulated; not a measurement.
{"formula": "ZrRh4Zn2Si", "space_group": "P4/mmm", "property": "band gap", "method": {"name": "HSE06, without phonons or spin–orbit coupling", "program": "dft", "known_error": "In our tests HSE06 closed several narrow gaps, of up to 0.3 eV, and an optical one of 0.75 eV. A zero can also be false where the real crystal has a lower symmetry."}, "structure": {"cell": {"a": 4.18, "c": 6.424}, "sites": [["Zr", "1a", 0, 0, 0], ["Rh", "4i", 0, 0.5, 0.2736], ["Zn", "1b", 0, 0, 0.5], ["Zn", "1c", 0.5, 0.5, 0], ["Si", "1d", 0.5, 0.5, 0.5]], "relaxed_in": "r²SCAN", "starting_structure": "a calculated one from the Open Quantum Materials Database"}, "values": {"band_gap_eV": 0.0}, "ground_state": {"method": "r²SCAN", "program": "dft", "energy_above_hull_meV_per_atom": 0, "band_gap_eV": 0.0, "magnetic_order": "none"}, "run_times": {"this_property": ["HSE06 single point with band energies (8 atoms, 245 k-points, bands at 7 k-points): 3.4 min on 16 vCPUs (AMD EPYC)."]}}